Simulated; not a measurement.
{"formula": "LaPaN2Te", "space_group": "I4mm", "property": "phonon spectrum", "method": {"name": "harmonic phonons by finite displacements in r²SCAN", "program": "The DFT code for the forces and phonopy 4.13 for the interpolation, with our own scripts for the force constants and sums", "known_error": "In our tests of r²SCAN on insulators without moments, the highest optical frequency at Γ, without any longitudinal shift, was typically 1.3% from the measured one (91 crystals) and the entropy at 298 K 1.2% (62), with nine in ten within about 6 and 4%, but one soft polar mode was 30% too low."}, "notes": ["The force constants are from frozen waves at 10 distinct wavevectors, on a superlattice that is at least 11 Å across.", "The LO–TO splitting is from Born charges and ε∞ found by perturbation theory with r²SCAN.", "The optical frequencies at Γ are without the shift of the longitudinal modes.", "The sums over the modes are given whether or not the crystal survives to each temperature, and leave out anharmonicity and thermal expansion.", "An instability between the calculated wavevectors could be missed, as could a weak one to a uniform strain.", "The Debye temperature is that of a Debye spectrum with the same mean frequency, and can lie far from the usual one, which rests on the sound waves.", "The dispersion's lines are in the reciprocal axes of the conventional cell, and run from Γ up to the wave that doubles the primitive cell. A point with * is interpolated, which is least sure for the lowest branches, and can make a real mode imaginary. At ζ = 0 the longitudinal modes have their shift for that direction.", "Wavevectors q are in the reciprocal axes of the conventional cell.", "The vibrations are calculated without spin–orbit coupling, which can shift them with such heavy atoms.", "The remaining notes are on the crystal's structure and ground state.", "Few compounds of Pa have been made, so a missing competing phase is likelier than usual.", "The gap in r²SCAN is typically 20 to 30% too narrow, by our tests.", "With spin–orbit coupling a gap in r²SCAN is usually too narrow, so it needn't be nearer the real one than the gap without."], "structure": {"cell": {"a": 4.026, "c": 13.046}, "sites": [["La", "2a", 0, 0, 0], ["Pa", "2a", 0, 0, 0.3239], ["N", "4b", 0, 0.5, 0.3941], ["Te", "2a", 0, 0, 0.6626]], "relaxed_in": "r²SCAN", "starting_structure": "a calculated one from the Alexandria database"}, "values": {"has_imaginary_modes": false, "highest_frequency_cm-1": 714, "optical_frequencies_at_gamma_cm-1": [66, 66, 97, 126, 126, 199, 341, 341, 344, 508, 518, 518], "highest_longitudinal_frequency_at_gamma_cm-1": 599, "frequencies_at_zone_boundary_cm-1": {"q = (0, 0, 1)": [24, 24, 63, 63, 75, 103, 125, 125, 195, 343, 343, 344, 518, 518, 600], "q = (1/2, 0, 1/2)": [52, 78, 86, 90, 99, 109, 118, 176, 194, 384, 398, 424, 448, 529, 625], "q = (1/2, 1/2, 0)": [85, 94, 95, 119, 123, 125, 149, 205, 207, 268, 338, 354, 356, 595, 714]}, "dispersion_cm-1": {"(ζ, 0, 0)": {"ζ = 0": [0, 0, 0, 66, 86, 97, 126, 127, 199, 341, 344, 491, 508, 518, 564], "ζ = 1/4*": [42, 53, 72, 81, 95, 110, 122, 153, 187, 351, 368, 447, 497, 521, 604], "ζ = 1/2": [52, 78, 85, 90, 99, 111, 118, 174, 195, 385, 397, 424, 448, 530, 625], "ζ = 3/4*": [57, 61, 70, 82, 89, 94, 121, 162, 184, 352, 368, 471, 498, 498, 583], "ζ = 1": [24, 24, 63, 63, 75, 103, 125, 125, 195, 343, 343, 344, 518, 518, 600]}, "(ζ, ζ, 0)": {"ζ = 0": [0, 0, 0, 66, 86, 97, 126, 127, 199, 341, 344, 491, 508, 518, 564], "ζ = 1/8*": [27, 44, 62, 74, 95, 100, 131, 136, 191, 334, 346, 469, 498, 523, 599], "ζ = 1/4": [60, 78, 83, 90, 91, 122, 140, 163, 190, 320, 350, 426, 441, 557, 655], "ζ = 3/8*": [84, 92, 93, 99, 110, 129, 145, 191, 202, 296, 353, 366, 380, 585, 698], "ζ = 1/2": [85, 94, 95, 119, 123, 125, 149, 205, 207, 268, 338, 354, 356, 595, 714]}, "(0, 0, ζ)": {"ζ = 0": [0, 0, 0, 66, 66, 121, 126, 126, 201, 341, 341, 344, 518, 518, 599], "ζ = 1/4*": [9, 9, 24, 66, 66, 120, 126, 126, 200, 341, 341, 344, 518, 518, 599], "ζ = 1/2": [17, 17, 46, 64, 64, 115, 126, 126, 198, 342, 342, 344, 518, 518, 599], "ζ = 3/4*": [22, 22, 63, 63, 65, 108, 125, 125, 196, 343, 343, 344, 518, 518, 600], "ζ = 1": [24, 24, 63, 63, 75, 103, 125, 125, 195, 343, 343, 344, 518, 518, 600]}}, "density_of_states": {"bin_width_cm-1": 40, "percent_of_modes": [1, 12, 25, 10, 11, 1, 0, 1, 8, 7, 4, 4, 3, 3, 3, 2, 2, 1]}, "mean_frequency_cm-1": 250, "mean_frequency_by_element_cm-1": {"La": 141, "Pa": 128, "N": 450, "Te": 84}, "debye_temperature_of_the_mean_frequency_K": 480, "widest_gap_cm-1": 61, "branch_groups": [{"branches": 9, "range_cm-1": [0, 207], "kinetic_energy_percent": {"Te": 33, "La": 33, "Pa": 32}}, {"branches": 6, "range_cm-1": [268, 714], "kinetic_energy_percent": {"N": 98}}], "zero_point_energy_meV_per_atom": 46.6, "vibrational_free_energy_meV_per_atom": {"50 K": 46, "100 K": 42, "200 K": 25, "298 K": -2, "600 K": -122, "1000 K": -339}, "vibrational_entropy_J_per_K_mol_atoms": {"50 K": 3.9, "100 K": 10.9, "200 K": 21.8, "298 K": 29.8, "600 K": 45.7, "1000 K": 58.1}, "isochoric_heat_capacity_J_per_K_mol_atoms": {"50 K": 7.2, "100 K": 12.8, "200 K": 18.6, "298 K": 21.3, "600 K": 23.9, "1000 K": 24.5}, "isochoric_specific_heat_at_298_K_J_per_g_K": 0.203, "mean_on_site_force_constant_N_per_m": {"La": 191, "Pa": 297, "N": 179, "Te": 57}, "rms_displacement_along_one_axis_at_298_K_Å": {"La": 0.071, "Pa": 0.067, "N": 0.08, "Te": 0.1}, "rms_displacement_along_one_axis_at_0_K_Å": {"La": 0.032, "Pa": 0.027, "N": 0.055, "Te": 0.041}, "rms_displacement_by_axis_at_298_K_Å": {"La": {"c": 0.074, "perpendicular to c": 0.07}, "Pa": {"c": 0.074, "perpendicular to c": 0.063}, "N": {"c": 0.092, "perpendicular to c": 0.073}, "Te": {"c": 0.096, "perpendicular to c": 0.102}}}, "ground_state": {"method": "r²SCAN", "program": "dft", "energy_above_hull_meV_per_atom": 0, "magnetic_order": "none"}, "notes_on_the_results": {"notes": ["The zone's boundary is listed only where a wave doubles the cell. The softest mode there has 60% of its kinetic energy on Pa and 28% on La, and moves the atoms mostly perpendicular to c. Pa moves furthest."]}, "run_times": {"this_property": ["r²SCAN single point, 29 runs: from 11 s (5 atoms, 256 k-points) to 55 s (10 atoms, 128 k-points) on 4 vCPUs (Intel Xeon), summing to 17 min.", "r²SCAN single point, 31 runs (20 atoms, 64 k-points): 20 to 47 s each on 16 vCPUs (Intel Xeon), summing to 16 min.", "r²SCAN DFPT permittivity and Born charges with their ground state (5 atoms, 243 k-points, 864-point k-mesh for the field's response in a reduced basis, 2,048-point k-mesh for the sum of the electric susceptibility): 5.3 min on 4 vCPUs (Intel Xeon).", "phonopy, phonon spectrum and thermal properties from given force constants (5 atoms): 3 s on 4 vCPUs (AMD EPYC).", "phonopy, phonon density of states from given force constants (5 atoms): 2 s on 4 vCPUs (AMD EPYC).", "phonopy, phonon dispersion from given force constants (5 atoms): 2 s on 4 vCPUs (AMD EPYC).", "Together these used 5.9 vCPU-hours."]}}